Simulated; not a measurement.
{"formula": "Sb2AsS2", "space_group": "C2/m", "property": "Seebeck coefficient against doping and temperature", "of": {"carriers": "electrons"}, "method": {"name": "Boltzmann equation at a constant relaxation time, on r²SCAN's bands with spin–orbit coupling and without rVV10", "program": "The DFT code and BoltzTraP2 26.3.1", "known_error": "In our tests on 18 doped crystals with gaps under 1 eV in r²SCAN, it missed 76 measured coefficients by 24 μV/K in the median, and nine in ten by under 100. Our checks add no k-points between the lines that a note describes, so a value can occasionally be off by several times what they show, above all where many bands cross near an edge, as in a supercell."}, "notes": ["The undoped values hang on the gap, and the coefficient above all on the assumption that electrons and holes have the same relaxation time. At 300 K they hold only for a perfect crystal, since a real one's defects can outnumber so few carriers.", "Each mass is that of one parabolic band with as many electrons and the same conductivity or Seebeck coefficient. Those are of the electrons alone, and count the undoped crystal's own among them.", "The values without an axis are for grains of all orientations side by side. In so low a symmetry the axes are the conductivity's principal ones, which are found anew at each doping and temperature.", "While one sign of carrier conducts, the coefficient depends on how the relaxation time changes with energy, and not on its length. The second set of values has scattering in proportion to the density of states, which in doped crystals missed measurements by more, nearly always falling short, and sometimes had the wrong sign.", "Doping only moves the Fermi level in the static crystal's bands, which is crude at 10²¹ per cm³. Phonon drag and polarons are left out, and whether the crystal can be so doped or so heated isn't calculated."], "caution": "Some of these results are doubtful; see the notes after them.", "values": {"net_doping_per_cm3": [1e+18, 1e+19, 1e+20, 1e+21], "seebeck_coefficient_microvolt_per_K": {"300 K": [-380, -192, -61, -39], "600 K": [-296, -281, -125, -70], "900 K": [-132, -269, -186, -94]}, "seebeck_coefficient_with_scattering_by_density_of_states_microvolt_per_K": {"300 K": [-327, -143, -22, -11], "600 K": [-234, -215, -57, -21], "900 K": [-76, -185, -94, -29]}, "seebeck_coefficient_by_axis_microvolt_per_K": {"best conducting": {"300 K": [-380, -192, -61, -35], "600 K": [-375, -283, -124, -64], "900 K": [-253, -306, -183, -86]}, "second": {"300 K": [-381, -195, -67, -58], "600 K": [119, -284, -132, -92], "900 K": [206, -194, -200, -122]}, "third": {"300 K": [-375, -187, -45, -55], "600 K": [-170, -251, -121, -95], "900 K": [49, -21, -202, -125]}}, "conductivity_over_relaxation_time_1e18_per_ohm_m_s": {"300 K": [0.13, 1.2, 9.9, 64], "600 K": [0.18, 1.1, 9.1, 63], "900 K": [0.74, 1.2, 8.4, 62]}, "conductivity_over_relaxation_time_by_axis_1e18_per_ohm_m_s": {"best conducting": {"300 K": [0.32, 3.1, 25, 160], "600 K": [0.42, 2.8, 23, 150], "900 K": [1.5, 2.9, 21, 150]}, "second": {"300 K": [0.034, 0.33, 2.9, 22], "600 K": [0.062, 0.3, 2.7, 23], "900 K": [0.38, 0.39, 2.5, 23]}, "third": {"300 K": [0.023, 0.22, 1.6, 16], "600 K": [0.06, 0.19, 1.4, 15], "900 K": [0.31, 0.31, 1.4, 15]}}, "undoped_seebeck_coefficient_microvolt_per_K": {"300 K": -194, "600 K": -118, "900 K": -101}, "undoped_seebeck_coefficient_with_scattering_by_density_of_states_microvolt_per_K": {"300 K": -161, "600 K": -75, "900 K": -52}, "undoped_seebeck_coefficient_by_axis_microvolt_per_K": {"best conducting": {"300 K": -446, "600 K": -280, "900 K": -232}, "second": {"300 K": 463, "600 K": 297, "900 K": 223}, "third": {"300 K": 66, "600 K": 78, "900 K": 85}}, "undoped_conductivity_over_relaxation_time_1e18_per_ohm_m_s": {"300 K": 0.0019, "600 K": 0.14, "900 K": 0.72}, "undoped_conductivity_over_relaxation_time_by_axis_1e18_per_ohm_m_s": {"best conducting": {"300 K": 0.0037, "600 K": 0.27, "900 K": 1.4}, "second": {"300 K": 0.0012, "600 K": 0.081, "900 K": 0.4}, "third": {"300 K": 0.00068, "600 K": 0.054, "900 K": 0.32}}, "undoped_carriers_of_each_sign_per_cm3": {"300 K": 9100000000000000.0, "600 K": 7.5e+17, "900 K": 4.7e+18}, "fermi_level_above_the_conduction_band_bottom_eV": {"300 K": [-0.05, 0.02, 0.16, 0.47], "600 K": [-0.14, -0.03, 0.14, 0.46], "900 K": [-0.17, -0.1, 0.1, 0.44]}, "conductivity_mass_in_electron_masses": {"300 K": [0.22, 0.23, 0.28, 0.44], "600 K": [0.26, 0.26, 0.31, 0.44], "900 K": [0.3, 0.3, 0.34, 0.46]}, "seebeck_mass_in_electron_masses": {"300 K": [0.41, 0.42, 0.45, 1.3], "600 K": [0.45, 0.45, 0.51, 1.2], "900 K": [0.53, 0.54, 0.62, 1.1]}, "highest_power_factor_over_relaxation_time_1e10_W_per_m_K2_s": {"300 K": 10, "600 K": 31, "900 K": 55}, "doping_at_that_power_factor_per_cm3": {"300 K": 1e+21, "600 K": 1e+21, "900 K": 1e+21}, "seebeck_coefficient_at_that_power_factor_microvolt_per_K": {"300 K": -39, "600 K": -70, "900 K": -96}, "with_a_coefficient_of_at_least_100_microvolt_per_K": {"highest_power_factor_over_relaxation_time_1e10_W_per_m_K2_s": {"300 K": 4.9, "600 K": 16, "900 K": 54}, "doping_at_that_power_factor_per_cm3": {"300 K": 2e+19, "600 K": 2e+20, "900 K": 9e+20}, "seebeck_coefficient_at_that_power_factor_microvolt_per_K": {"300 K": -138, "600 K": -100, "900 K": -100}}, "gap_of_these_bands_eV": 0.34}, "structure": {"cell": {"a": 10.886, "b": 3.95, "c": 12.747, "beta": 116.44}, "sites": [["Sb", "4i", 0.0499, 0, 0.3301], ["Sb", "4i", 0.1909, 0, 0.1011], ["As", "4i", 0.3949, 0, 0.5117], ["S", "4i", 0.2037, 0, 0.7369], ["S", "4i", 0.3996, 0, 0.0747]], "relaxed_in": "r²SCAN+rVV10", "starting_structure": "a measured one from the Crystallography Open Database"}, "ground_state": {"method": "r²SCAN+rVV10", "program": "dft", "energy_above_hull_meV_per_atom": 0, "magnetic_order": "none"}, "notes_on_the_results": {"notes": ["The undoped crystal's own electrons and holes change the coefficient by 10 μV/K or more up to 10¹⁸ per cm³ at 600 K and up to 10¹⁹ at 900 K, and the second set's often at heavier doping and lower temperature too. Those values hang on the gap, and on giving electrons and holes the same relaxation time. r²SCAN usually makes a gap too narrow. HSE06 gives these bands a gap of 0.59 eV.", "The bands have a gap of 0.34 eV, against a gap of 0.37 eV without spin–orbit coupling.", "Within 0.3 eV of their bottom, the conduction bands have minima at the zone-boundary point k = (1, 0, −0.5) (one valley) and at a point near k = (1, 0.29, −1) (2 valleys, 0.27 eV higher). Here k is in the reciprocal axes of the conventional cell. Valleys with a barrier of under 15 meV between them count as one. Where two bands cross, the interpolation can make the crossing look like a valley.", "The sums count the calculated bands' states within 1.2 eV of the band edges, with BoltzTraP2's limit on the Fermi function's argument (fd._FD_XMAX) set to 60. For the second set, our script finds the mean squared velocity at each energy in bins of 0.005 meV, on up to eight randomly shifted k-meshes.", "BoltzTraP2 interpolated the bands from 987 k-points that symmetry leaves distinct, and misses further points near the edges by about 1 meV. The crystal's lattice planes lie up to 11.4 Å apart, so each k-point near a band edge was put on a line of 12 across the zone, at right angles to those planes. As a check, the sums were repeated with lines of half as many, and with a Fourier series that is smoother from one line to the next, each time with other random shifts. That changes the given tables of Seebeck coefficients and conductivities by 2% or less, with a coefficient's size taken as at least 86 μV/K and at most 500.", "The highest power factor is sought among the dopings of 10¹⁷ to 10²¹ per cm³ that give the coefficient the carriers' own sign, and leave the Fermi level within 0.5 eV of the gap. At 300 and 600 K it is still rising at one of those limits. At 300, 600 and 900 K its coefficient is under 100 μV/K in size, so the carriers' own conduction of heat would leave a poor thermoelectric.", "The remaining notes are on the crystal's structure and ground state.", "In r²SCAN+rVV10, a gap as narrow as this crystal's is often half the real one, or less."]}, "run_times": {"this_property": ["r²SCAN single point, 2 runs (10 atoms): 4 s (36 k-points) and 11 s (180 k-points) on 4 vCPUs (AMD EPYC).", "r²SCAN single point with band energies (10 atoms, 120 k-points, bands at 169 k-points): 8 s on 16 vCPUs (AMD EPYC).", "r²SCAN single point with band energies, 3 runs (10 atoms, 120 k-points): from 10 s (bands at 10 k-points) to 12 s (bands at 20 k-points) on 4 vCPUs (AMD EPYC), summing to 32 s.", "r²SCAN+SOC single point with band energies, 7 runs (10 atoms, 108 k-points): from 57 s (bands at 53 k-points) to 6.2 min (bands at 178 k-points) on 16 vCPUs, summing to 19 min.", "BoltzTraP2, band interpolation and Boltzmann transport, 3 runs (10 atoms, 7 bands): from 37 s to 65 s (both of those: 987 irreducible k-points) on 4 vCPUs (AMD EPYC), summing to 2.7 min.", "BoltzTraP2, band interpolation and search for valleys (10 atoms, 7 bands, 457 irreducible k-points): 16 s on 4 vCPUs (AMD EPYC).", "Together these used 5.5 vCPU-hours."]}}